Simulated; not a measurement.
{"formula": "PdPtAuSn", "space_group": "I-4m2", "property": "plasma frequency and Fermi velocity", "method": {"name": "r²SCAN", "program": "The DFT code and BoltzTraP2 26.3.1", "known_error": "In our tests on 28 metals, its plasma frequencies missed the measured ones by 13% in the median and were mostly too high, most of all in the magnets Fe and FeSn, at 1.7 and 2.6 times the measured."}, "notes": ["BoltzTraP2 interpolated the bands from 301 irreducible k-points. The sums over the Fermi surface are at 300 K, without spin–orbit coupling. The plasma frequency is Drude's, unscreened. All electrons are taken to have one mean free path λ, which isn't calculated. Correlations that make electrons heavier are left out."], "values": {"plasma_frequency_eV": 6.5, "rms_fermi_velocity_1e5_m_per_s": 7.06, "resistivity_times_mean_free_path_1e-16_ohm_m2": 10.0, "lowest_plasma_frequency_eV": 5.82, "highest_plasma_frequency_eV": 7.67, "resistivity_times_mean_free_path_along_best_axis_1e-16_ohm_m2": 8.01, "resistivity_times_mean_free_path_along_worst_axis_1e-16_ohm_m2": 11.5}, "structure": {"cell": {"a": 4.19, "c": 7.705}, "sites": [["Pd", "2a", 0, 0, 0], ["Pt", "2b", 0, 0, 0.5], ["Au", "2c", 0, 0.5, 0.25], ["Sn", "2d", 0, 0.5, 0.75]], "relaxed_in": "r²SCAN", "starting_structure": "a calculated one from the Alexandria database"}, "ground_state": {"method": "r²SCAN", "program": "dft", "energy_above_hull_meV_per_atom": 99, "magnetic_order": "none"}, "notes_on_the_results": {"notes": ["The plasma frequency is 5.82 eV in the ab plane and 7.67 along c, with a root mean square of 6.50. On their own k-mesh, these sums have 0.55 states per eV and atom at the Fermi level.", "The resistivity times λ is 11.5 × 10⁻¹⁶ Ω m² in the ab plane and 8.01 along c, with a harmonic mean of 10.0."]}, "run_times": {"this_property": ["r²SCAN single point with band energies, 3 runs (4 atoms, 800 k-points): from 27 s (bands at 105 k-points) to 45 s (bands at 301 k-points) on 4 vCPUs (Intel Xeon), summing to 1.7 min.", "BoltzTraP2, band interpolation and Boltzmann transport, 2 runs (4 atoms, 3 bands): 8 s (105 irreducible k-points) and 8 s (301 irreducible k-points) on 4 vCPUs (AMD EPYC).", "Together these used 8.0 vCPU-minutes."]}}